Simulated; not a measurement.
{"formula": "Pr3Os", "space_group": "Pnma", "property": "optical response and colour of a metal", "method": {"name": "r²SCAN", "program": "our DFT code", "known_error": "In our tests on 21 metals, its reflectance near 633 nm missed the measured one by 4 percentage points in the median, but by 19 to 28 in copper, TiN and AuAl₂, and in an earlier test by 38 in VN."}, "notes": ["The spectrum is that of independent particles, without local fields or spin–orbit coupling. The free electrons' damping isn't calculated, but taken as 0.1 eV. The transitions between bands are smeared by 0.1 eV, and their lifetimes, which would smooth peaks and dips, are left out.", "A reflectance is a flat surface's at normal incidence, and the colour is that of its mirror reflection in daylight. They and ε are means over polarisations. The film is free-standing and has that mean ε, and the sunlight is AM1.5G. The sphere is far smaller than the wavelength, and a value for a range is a mean over photon energy.", "The 4f electrons of Pr are held in the core, so every transition from or to them is missing.", "The lowest plasmon is taken as the first energy at which ε₁ rises through zero with an ε₂ under 2, or under 5 if that zero is sharp. The strongest peak of energy loss can lie far higher. Over 8 eV ε₁ often grazes zero, so the plasmon can be many eV wide, and another zero could have counted. Its energy hasn't been tested against measurement.", "The remaining notes are on the crystal's structure and ground state.", "Pr is calculated as trivalent, with its 4f electrons held in the core, so their moment and levels are left out. Its PAW file is pslibrary's, regenerated with an added f projector that was set by agreement with VASP.", "The ground state's values with spin–orbit coupling are our DFT code's without it, plus the changes that VASP finds in r²SCAN, since our DFT code can't add it with our PAW files that hold 4f electrons in the core."], "structure": {"cell": {"a": 7.507, "b": 9.763, "c": 6.646}, "sites": [["Pr", "4c", 0.0482, 0.25, 0.1411], ["Pr", "8d", 0.1726, 0.0678, 0.6736], ["Os", "4c", 0.3891, 0.25, 0.9541]], "relaxed_in": "r²SCAN", "starting_structure": "a calculated one from the Materials Project"}, "values": {"unscreened_plasma_energy_of_free_electrons_eV": 2.02, "least_unscreened_plasma_energy_over_polarisations_eV": 1.8, "polarisation_of_plasmon_and_onset": "along a", "lowest_plasmon_eV": 12.2, "interband_onset_eV": null, "reflectance_percent": {"450 nm": 59, "550 nm": 57, "633 nm": 56, "650 nm": 56}, "permittivity_at_633_nm": {"ε1": 0.09, "ε2": 24}, "interband_ε2": {"0.5 eV": 89, "0.75 eV": 60, "1 eV": 39, "1.25 eV": 32, "1.5 eV": 27, "2 eV": 24, "3 eV": 15, "5 eV": 5.4}, "colour_CIELAB": {"L*": 80, "a*": 0, "b*": -2, "C*": 2}, "sunlight_absorbed_by_an_opaque_piece_percent": 40, "daylight_through_a_10_nm_film_percent": 19, "width_of_hyperbolic_range_eV": 0.0, "absorption_of_a_small_sphere_in_water_um2_per_um3": {"400 to 700 nm": 13, "700 to 1350 nm": 4.8}, "mean_interband_ε2_from_800_to_2500_nm": 46}, "ground_state": {"method": "r²SCAN", "program": "our DFT code", "energy_above_hull_meV_per_atom": 6, "magnetic_order_without_4f_moments": "none"}, "notes_on_the_results": {"notes": ["The free electrons' plasma energy is 2.02 eV (2.3 along a, 1.8 along b and 1.9 along c). The plasmon is given for light polarised along a, where the crystal conducts best. That polarisation's ε₁ first rises through zero at 0.32 eV, but with an ε₂ of 118 that is too damped to count as a plasmon. The lowest zero that is sharp, or has little loss, is the plasmon at 12.20 eV.", "For light polarised along a, the ε₂ of the transitions between bands is already over 1 at 0.3 eV, the lowest energy that is looked at, so no onset is given. A clear window, in which it stays under 1 just above the plasmon, is looked for only where the plasmon lies under 5 eV.", "At 633 nm, by axis, ε is −2.4 + 28i along a, 2.8 + 22i along b and −0.13 + 20i along c. Depending on the polarisation, it reflects 61% along a, 53% along b and 54% along c, a contrast of 7 points by the unrounded values.", "The absorption of a small sphere of it in water has no strong, clear peak between 0.5 and 5 eV, but rises to 98 μm² per μm³ by 5 eV. The sphere's plasmon needs ε₁ near −3.5 and a small ε₂.", "From 1.06 eV to 2.34 eV, ε₁ is negative for one polarisation and positive for another, and that is the widest of several such stretches. But to count as hyperbolic it has to be larger in size than ε₂ in both, and no such range is 0.05 eV wide. Within that stretch it comes nearest at 2.02 eV, where ε is −3.3 + 28i along a, 2.6 + 22i along b and 0.02 + 21i along c."]}, "run_times": {"this_property": ["Our DFT code, r²SCAN single point with independent-particle optics (16 atoms, 144 k-points, 211 empty bands): 38 min on 16 vCPUs (AMD EPYC)."]}}